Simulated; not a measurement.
{"formula": "TiFeIrSn", "space_group": "F-43m", "property": "relaxed structure and formation energy", "method": {"name": "r²SCAN", "program": "dft", "known_error": "On magnetic metals in our tests, it missed measured formation enthalpies by 0.08 eV per atom and volumes by 2% on average. Its competing phases and elements may have used any of our builds. Put on one zero, their energies agreed within 0.13 meV per atom in nine of ten, but about one magnetic run in fifty ended in another state."}, "notes": ["A learned potential took the relaxation's first steps, and DFT finished it. No distortion of lower symmetry was looked for, except any that an order of spins or orbitals brings, so the crystal may be unstable against one.", "The values with spin–orbit coupling rest on a further run, with no atom moved and the spins started along c. All the others leave it out.", "The hull is built from a list of measured and predicted phases of these elements, in the same method. Most of those were relaxed by a learned potential and then loosely by DFT, which in a few left the potential's cell as it was.", "In our tests the cohesive energies of 22 transition metals missed by 0.4 eV per atom on average, and a compound carries its elements' errors in proportion.", "The states at the Fermi level are averaged over about 0.1 eV.", "Our list of phases has no other structure of this formula, so none was compared.", "r²SCAN puts the magnetic metals Cr, Fe and Co too low in energy beside many of their compounds, so one that has been made can seem unstable, most of all where that element is among its competing phases. In our tests, the formation energies of CoSb, Co₂P, Zr₂Co, HfCo₂, FeGe, FeSi and Cr₃Si lay about 0.1 to 0.2 eV per atom above measured ones, but those of Pt's alloys with Cr or Fe (CrPt₃, FePt, FePt₃ and Fe₃Pt) lay about as far below. r²SCAN puts grey tin, the reference for Sn, about 0.1 eV per atom too far below white tin, the metal (against the real difference in Mehl et al., arXiv:2010.07168). So a metal's formation energy can be about 0.1 eV too high for each Sn atom, as our fit to measured intermetallics also finds, with a wide scatter. That changes its energy above the hull only where elemental Sn is a competing phase.", "r²SCAN can give a metal moments that are too large, or that the real one lacks, and can choose the wrong order."], "caution": "Some of these results are doubtful; see the notes after them.", "values": {"formation_energy_eV_per_atom": -0.439, "energy_above_hull_meV_per_atom": 106, "cohesive_energy_eV_per_atom": 5.37, "band_gap_eV": 0.0, "states_at_fermi_level_per_eV_per_atom": 0.33, "unenhanced_sommerfeld_coefficient_mJ_per_K2_per_mol_of_atoms": 0.79, "density_g_per_cm3": 11.31, "volume_Å3_per_atom": 15.22, "magnetic_order": "antiferromagnetic", "kind_of_order_is_decided_in_this_method": true, "net_moment_μB_per_formula_unit": 0.0, "formation_energy_with_spin_orbit_eV_per_atom": -0.43, "band_gap_with_spin_orbit_eV": 0.0, "states_at_fermi_level_with_spin_orbit_per_eV_per_atom": 0.35, "dimensions_of_bonding": 3, "is_polar": false, "nearest_neighbours_Å": {"Fe–Sn": 2.7, "Ti–Fe": 2.7, "Ti–Ir": 2.7}, "neighbours": {"Ti": "4 Ir at 2.70 Å, 4 Fe at 2.70 Å and 6 Sn at 3.12 Å", "Fe": "4 Ti at 2.70 Å, 4 Sn at 2.70 Å and 6 Ir at 3.12 Å", "Ir": "4 Ti at 2.70 Å, 4 Sn at 2.70 Å and 6 Fe at 3.12 Å", "Sn": "4 Fe at 2.70 Å, 4 Ir at 2.70 Å and 6 Ti at 3.12 Å"}, "lowest_mixture_of_other_formulas": [{"formula": "TiIrSn", "space_group": "Cm", "share_of_atoms": 0.75, "formation_energy_eV_per_atom": -0.726, "structure_is_by_analogy": true}, {"formula": "Fe", "share_of_atoms": 0.25}], "energy_above_that_mixture_meV_per_atom": 106}, "structure": {"cell": {"a": 6.244}, "sites": [["Ti", "4a", 0, 0, 0], ["Fe", "4c", 0.25, 0.25, 0.25], ["Ir", "4d", 0.75, 0.75, 0.75], ["Sn", "4b", 0.5, 0.5, 0.5]], "relaxed_in": "r²SCAN", "before_relaxation": {"source": "a calculated one from the Open Quantum Materials Database", "space_group": "F-43m", "cell": {"a": 6.244}, "sites": [["Ti", "4a", 0, 0, 0], ["Fe", "4c", 0.25, 0.25, 0.25], ["Ir", "4d", 0.75, 0.75, 0.75], ["Sn", "4b", 0.5, 0.5, 0.5]]}}, "notes_on_the_results": {"notes": ["The formation energy is relative to ω-Ti (lower in r²SCAN than its usual form), ferromagnetic bcc Fe, fcc Ir and grey Sn.", "In its magnetic order, a distortion strains the crystal by up to 0.9%, which is averaged out in the structure that is given."]}, "run_times": {"relaxation_and_ground_state": ["The learned potential PET-OMat, first guess at the structure, which DFT may not use (4 atoms): 7 s on 4 vCPUs (Intel Xeon).", "r²SCAN single point, 3 runs (4 atoms, spin-polarised): from 10 s to 22 s (both of those: 8×8×8 k-mesh, light settings) on 4 vCPUs (Intel Xeon), summing to 54 s.", "r²SCAN relaxation (4 atoms, 9×9×9 k-mesh, spin-polarised, 5 steps): 19 s on 4 vCPUs (Intel Xeon).", "r²SCAN relaxation, 2 runs (spin-polarised, 5 steps): 8 s (4 atoms, 15×15×15 k-mesh) and 8 s (8 atoms, 294 k-points) on 16 vCPUs (AMD EPYC).", "r²SCAN single point, 9 runs: from 6 s (4 atoms, 8×8×8 k-mesh, light settings) to 90 s (8 atoms, 720 k-points, spin-polarised) on 4 vCPUs (Intel Xeon), summing to 4.2 min.", "r²SCAN single point with band energies (8 atoms, 720 k-points, bands at 186 k-points, spin-polarised): 46 s on 16 vCPUs (Intel Xeon).", "r²SCAN single point with density of states (8 atoms, 245 k-points, 1,960-point k-mesh for the density of states, spin-polarised): 27 s on 16 vCPUs (Intel Xeon).", "r²SCAN+SOC single point with density of states (8 atoms, 245 k-points, 1,960-point k-mesh for the density of states): 44 s on 16 vCPUs (Intel Xeon).", "Together these used 57 vCPU-minutes."]}}